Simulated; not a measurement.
{"formula": "KBeTiS3", "space_group": "Cmcm", "property": "Bader charges", "method": {"name": "r²SCAN, with Bader's analysis of the density", "program": "our DFT code", "known_error": "In our tests on over 100 crystals, our DFT code's and VASP's mean charges of an element differed by 0.01 e in the median, and by about 0.3 e at most, in perchlorates, where our DFT code's match a calculation with all the electrons."}, "notes": ["Sites are numbered by element in the order of the structure's list, and are given only where an element's atoms differ by 0.05 e or more.", "A Bader charge is not an oxidation state: in a salt it's usually smaller, and in an alloy it also counts how the atoms share the space.", "Our own script averages the atoms' charges, and gives any maximum of the density on a bond between two like atoms of a non-metal or metalloid to those atoms.", "Electrons between the atoms, as in an electride, count as an atom's unless the density has a maximum there.", "The remaining notes are on the crystal's structure and ground state.", "r²SCAN can give a metal moments that are too large, or that the real one lacks, and can choose the wrong order."], "caution": "The crystal's structure or ground state is in some doubt; see the notes after the results.", "structure": {"cell": {"a": 3.583, "b": 14.049, "c": 9.643}, "sites": [["K", "4c", 0, 0.2588, 0.25], ["Be", "4c", 0, 0.5349, 0.25], ["Ti", "4a", 0, 0, 0], ["S", "4c", 0, 0.9456, 0.25], ["S", "8f", 0, 0.3856, 0.5666]], "relaxed_in": "r²SCAN", "starting_structure": "a calculated one from the Open Quantum Materials Database"}, "values": {"mean_charges_e": {"K": 0.84, "Be": 1.67, "Ti": 1.73, "S": -1.41}, "charges_of_unlike_sites_e": {"S1": -1.48, "S2": -1.38}, "mean_basin_volumes_Å3": {"K": 20.5, "Be": 2.0, "Ti": 9.7, "S": 29.7}}, "ground_state": {"method": "r²SCAN", "program": "our DFT code", "energy_above_hull_meV_per_atom": 32, "magnetic_order": "ferromagnetic", "kind_of_order_is_decided_in_this_method": false}, "notes_on_the_results": {"notes": ["The remaining notes are on the crystal's structure and ground state.", "The magnetic order is undecided, since an order that lay near or below parallel spins in rougher runs has no final run on this structure.", "A distortion to a lower symmetry strains the crystal by up to 0.3% and shifts atoms by up to 0.03 Å, which is averaged out in the structure that is given.", "The ground state's bands, in r²SCAN, touch or overlap only slightly, and that functional can close a real gap."]}, "run_times": {"this_property": ["Our DFT code, r²SCAN single point with Bader charges (24 atoms, 192 k-points, spin-polarised): 2.8 min on 16 vCPUs (Intel Xeon)."]}}